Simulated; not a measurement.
{"formula": "BaNiF4", "space_group": "Cmc2_1", "property": "pair of antisites", "of": {"defect": "Ba and Ni on each other's sites", "ends_as": "another defect, in which an exchanged atom lies far from the site that it was given", "charge": 0}, "method": {"name": "r²SCAN+U (U = 2.4 eV on Ni) supercell, relaxed in a fixed cell", "program": "dft", "known_error": "It wasn't checked against measurement; in our tests larger cells changed it by up to 0.52 eV, and may change it by more where the two atoms aren't neighbours or leave their sites."}, "notes": ["Two nearby atoms of unlike elements, from among Ba and Ni, were exchanged in an antiferromagnetic supercell of 96 atoms that repeats every 11.2 Å, and all atoms were relaxed in the fixed cell.", "Only the neutral defect was calculated, though in a crystal with a gap a charged one may cost less.", "The remaining notes are on the crystal's structure and ground state.", "In our tests on five chlorides and bromides, the gap in r²SCAN with a U was up to 1.5 eV too narrow. We have tested no fluoride, whose gap may be several eV too narrow.", "r²SCAN+U can choose the wrong magnetic order, or give one to a crystal that really has none."], "caution": "Some of these results are doubtful; see the notes after them.", "values": {"energy_to_exchange_two_nearby_atoms_eV": 2.91}, "structure": {"cell": {"a": 4.171, "b": 14.468, "c": 5.801}, "sites": [["Ba", "4a", 0, 0.1453, 0], ["Ni", "4a", 0, 0.4117, 0.0376], ["F", "4a", 0, 0.0803, 0.542], ["F", "4a", 0, 0.3014, 0.2375], ["F", "4a", 0, 0.3318, 0.7663], ["F", "4a", 0, 0.4739, 0.3517]], "relaxed_in": "r²SCAN+U (U = 2.4 eV on Ni)", "starting_structure": "a measured one from the Crystallography Open Database"}, "ground_state": {"method": "r²SCAN+U", "program": "dft", "energy_above_hull_meV_per_atom": 2, "magnetic_order": "antiferromagnetic"}, "notes_on_the_results": {"notes": ["The cheapest pair is Ba–Ni (3.84 Å), whose exchange takes 2.91 eV.", "The exchanged Ni ends 1.5 Å and the exchanged Ba ends 1.2 Å from the site that it was given, so the energy is that of what the swap turns into, and not of a plain pair of antisites. The distances that shorten by 0.4 Å or more, to under 3.6 Å, are 2 Ba–F from 3.28 to 2.78 Å, 2 F–Ni from 2.66 to 1.92 Å, 1 Ba–Ni from 4.17 to 3.58 Å, 1 Ba–F from 4.11 to 2.88 Å, 1 Ba–F from 3.83 to 2.97 Å, 1 Ni–Ni from 3.86 to 2.77 Å and 17 more, which may include new bonds. In all, 1 Ni, 2 Ba and 2 F move by 0.7 to 2.3 Å.", "The exchanged atoms' moments: Ni −1.7 μB, against −1.7 on its own site. Each is counted in a sphere whose size follows the atom's shortest bond, so part of a change can come from that. The crystal's gap in r²SCAN+U is 5.00 eV, and the swap leaves no level deep in it, and no free electrons or holes. Its empty levels lie down to about 0.3 eV under the conduction band, and its filled levels lie up to about 0.2 eV above the valence band.", "With a U, electrons can settle in several states. Those beside the swap weren't fully searched, and no start moved an electron between atoms, so a lower state may have been missed.", "A learned potential (PET-OMat) gave DFT its first guesses. It also pushed the atoms around this pair to look for other minima, and the lowest that it reached in that way led DFT to a higher form. Also relaxed: Ba–Ni (3.50 Å), 0.25 eV higher; Ba–Ni (3.84 Å) from a pushed guess, 0.29 eV higher. Further pairs were relaxed only with that potential, which puts Ba–Ni (3.98 Å) and Ba–Ni (3.86 Å) higher, though it can misrank them."]}, "run_times": {"this_property": ["The learned potential PET-OMat, relaxations of a supercell with an antisite pair (96 atoms, 4 defect positions): 3.9 min on 16 vCPUs (AMD EPYC).", "r²SCAN+U relaxation in a fixed cell, 4 runs (96 atoms, 4 k-points, spin-polarised): from 74 s to 1.8 min (both of those: 6 steps) on 16 vCPUs (AMD EPYC), summing to 6.0 min.", "r²SCAN+U single point, 6 runs (spin-polarised): from 23 s (24 atoms, 64 k-points) to 2.9 min (96 atoms, 16 k-points) on 16 vCPUs (AMD EPYC), summing to 8.9 min.", "r²SCAN+U single point (24 atoms, 16 k-points, spin-polarised): 18 s on 4 vCPUs (AMD EPYC).", "Together these used 5.0 vCPU-hours.", "Its runs, timed or not, include those on the perfect crystal."]}}